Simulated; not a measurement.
{"material": "I4/m Ti₄O₅(100) on P6₃/mmc Ti(0001)", "family": "joints between two conductors", "design": {"substrate": "Ti", "film": "Ti4O5", "fit": 1}, "method": "One abrupt interface between two stoichiometric slabs in vacuum, at 0 K, with the film strained to the substrate. Indices are on the axes of each space group's standard setting. Each crystal was relaxed beforehand in r²SCAN+rVV10 in VASP. The learned potential PET-MAD ranked its faces and endings, and with D3 chose the arrangement, and but for magnetic metals and some other magnets set the film's thinning and inner displacements and each slab's far face, which DFT holds as they are. r²SCAN+rVV10 in our DFT code (PAW, 480 eV, dipole correction) relaxed up to 6 Å on each side of the interface, and the same atoms of each slab alone, for up to three pairs of endings. The values are those of the pair with the highest work of separation less the cost of its two cuts, which is the potential's less what the bare slabs gain in DFT.", "check_against_measurements": {"summary": "The works were compared with published values for 30 pairs. The 6 pairs of solid elements, whose values rest on estimated surface energies, were 0.27 J/m² off (root mean square), but the 24 of a metal on a carbide, nitride or boride, mostly measured as liquid drops and then raised by 28% (the median by which the solid metals' calculated surface energies exceed their liquids' measured surface tensions), were 1.3 J/m² too high on average, and their differences hardly beat predicting none (1.15 against 1.26 J/m²). The work functions of 41 faces, nearly all of elements, were 0.31 eV off, and 0.11 eV too low on average. Works between other compounds, and the distance, are unchecked. About a fifth of the library was added after this comparison: most of its magnets, ordered alloys and semimetals, every crystal of over 24 atoms, and those with Pr, Nd or a noble gas.", "properties": {"work of separation": {"bar": "missed, with an error in a change of 1.18 J/m², against a bar of 0.45 and 1.44 for predicting no change", "least_change_taken_as_resolved": "1.45 J/m²"}, "contact potential": {"bar": "missed, with an error in a change of 0.41 eV, against a bar of 0.30 and 0.82 for predicting no change", "least_change_taken_as_resolved": "0.45 eV"}}}, "warnings": ["Nothing tests whether the two crystals would react, or whether this interface could be grown. Other faces, endings or oxygen contents can give very different values."], "caution": "Some of these results are doubtful; see the notes after them.", "substrate": {"formula": "Ti", "space_group": "P6_3/mmc", "lattice_lengths_A": [2.93, 2.93, 4.638], "face": "(0001)", "cells_in_the_ending": 1, "outer_planes_before_relaxing": "Ti, Ti at 2.3 Å", "bare_work_function_eV": 4.69}, "film": {"formula": "Ti4O5", "space_group": "I4/m", "lattice_lengths_A": [6.59, 6.59, 4.143], "face": "(100)", "cells_in_the_ending": 1, "outer_planes_before_relaxing": "TiO, TiO at 0.7 Å, TiO at 1.4 Å, TiO at 2.0 Å", "note": "The lattice lengths are the unstrained crystal's, and the bare levels the strained film's.", "bare_work_function_eV": 2.75}, "fit": "3 cells of Ti₄O₅(100) on 11 of Ti(0001), with [01-1] along [5-4-10], in 81.8 Å² and 163 atoms; the film is strained by +2.9% and −3.0% in the plane and +0.6% along its normal", "values": {"work_of_separation_J_per_m2": 3.46, "shortest_distance_across_A": 2.08, "contact_potential_eV": -1.94}, "standard_errors": {}, "definitions": {"work_of_separation_J_per_m2": "The energy to part the interface into two relaxed slabs, with the film still strained.", "shortest_distance_across_A": "The shortest distance between an atom of the substrate and one of the film.", "contact_potential_eV": "The film's work function less the substrate's, on the bare faces that join."}, "search": ["the learned potential PET-MAD, with D3's dispersion, relaxed 48 placings of 3 pairs of endings, and has a work of separation of 3.97 J/m² for this one", "Ti ends, before relaxing and in one cell of its face, in Ti, Ti at 2.3 Å", "Ti₄O₅ ends, before relaxing and in one cell of its face, in TiO, TiO at 0.7 Å, TiO at 1.4 Å, TiO at 2.0 Å"], "other_endings": ["in the same DFT with Ti₄O₅ ending in O, TiO at 0.7 Å, TiO at 1.3 Å, TiO at 2.0 Å, which ranks 0.26 J/m² behind: contact potential −1.11 eV and work of separation 3.21 J/m² (its joined cell's furthest atom, of O, moved 0.67 Å)", "in the same DFT with Ti₄O₅ ending in TiO, TiO at 0.8 Å, O at 1.4 Å, TiO at 2.1 Å, which ranks 0.39 J/m² behind: contact potential −2.20 eV and work of separation 3.19 J/m² (its joined cell's furthest atom, of Ti, moved 1.66 Å; less sure, for a rearranged joined cell and a slab that may have changed form)"], "bonding": "shortest distance across 2.08 Å (O–Ti, the film's atom first); contacts within 1.17 times their covalent radii and 0.7 Å of both atoms' shortest: O–Ti 14.7 per nm² at 2.08–2.31 Å, Ti–Ti 11.0 per nm² at 2.50–2.91 Å", "structure": {"cell_A": [[-1.465, 7.612, 0.0], [-10.255, -2.537, 0.0], [0.0, 0.0, 38.4]], "symbols": "Ti Ti Ti Ti Ti Ti Ti Ti Ti Ti Ti Ti Ti Ti Ti Ti Ti Ti Ti Ti Ti Ti Ti Ti Ti Ti Ti Ti Ti Ti Ti Ti Ti Ti Ti Ti Ti Ti Ti Ti Ti Ti Ti Ti Ti Ti Ti Ti Ti Ti Ti Ti Ti Ti Ti O O Ti O Ti Ti O Ti O O O Ti O Ti Ti O Ti O O O Ti O Ti Ti O Ti O O O Ti O Ti Ti O Ti O O O Ti O Ti Ti O Ti O O O Ti O Ti Ti O Ti O O O Ti O Ti Ti O Ti O O O Ti O Ti Ti O Ti O O O Ti O Ti Ti O Ti O O O Ti O Ti Ti O Ti O O O Ti O Ti Ti O Ti O O O Ti O Ti Ti O Ti O", "substrate_atoms": 55, "positions_from_the_learned_potential_A": [[-7.33, 0.85, 7.65], [-8.79, 1.69, 9.82], [-7.32, 0.85, 12.18], [-9.1, 1.95, 14.36], [-7.72, 1.11, 16.16], [-8.8, 3.38, 7.65], [-10.26, 4.23, 9.82], [-8.79, 3.38, 12.18], [-10.32, 4.53, 14.37], [-8.89, 3.8, 16.55], [-4.4, 0.85, 7.65], [-5.86, 1.69, 9.82], [-4.39, 0.85, 12.18], [-5.79, 1.51, 14.23], [-5.15, 2.37, 16.52], [-5.87, 3.38, 7.65], [-7.32, 4.23, 9.82], [-5.86, 3.38, 12.18], [-7.06, 4.03, 14.49], [-6.36, 4.86, 17.07], [-7.33, 5.92, 7.65], [-7.32, -0.85, 9.82], [-7.32, 5.92, 12.18], [-7.0, -1.12, 14.73], [-6.06, -0.26, 17.58], [-1.47, 0.85, 7.65], [-2.93, 1.69, 9.82], [-1.46, 0.85, 12.18], [-3.04, 1.72, 14.55], [-1.19, 0.64, 16.47], [-2.94, 3.38, 7.65], [-4.39, 4.23, 9.82], [-2.93, 3.38, 12.18], [-4.29, 4.34, 14.76], [-2.47, 3.15, 17.01], [-4.4, 5.92, 7.65], [-4.39, -0.85, 9.82], [-4.39, 5.92, 12.18], [-4.19, -0.66, 15.3], [-3.77, 5.74, 17.47], [-8.8, -1.69, 7.65], [-10.26, -0.85, 9.82], [-8.79, -1.69, 12.18], [-9.99, -0.61, 14.52], [-8.75, -1.33, 16.98], [-10.26, 0.85, 7.65], [-1.46, 4.23, 9.82], [-10.26, 0.85, 12.18], [-1.54, 3.95, 14.39], [-10.03, 1.39, 17.51], [-1.47, 5.92, 7.65], [-2.93, 6.77, 9.82], [-1.46, 5.92, 12.18], [-3.01, 6.78, 14.32], [-1.43, 5.68, 16.1], [-7.79, 0.56, 30.75], [-8.02, 5.53, 30.42], [-8.37, -1.11, 30.2], [-6.81, 3.07, 29.77], [-8.8, 3.98, 29.46], [-1.11, 5.55, 29.15], [-9.48, 2.11, 28.9], [-6.48, -1.41, 28.41], [-5.91, 5.49, 28.31], [-8.55, 4.46, 27.63], [-7.29, 1.8, 27.09], [-9.18, 2.69, 26.85], [-6.24, -0.76, 26.39], [-5.76, 6.06, 26.23], [-8.3, 4.99, 25.73], [-6.38, 4.18, 25.55], [-7.35, 2.42, 25.12], [-9.23, 3.32, 24.88], [-7.91, 0.65, 24.32], [-8.06, 5.59, 23.77], [-8.5, -1.12, 23.56], [-7.05, 3.04, 23.09], [-9.03, 3.91, 22.93], [-1.25, 5.41, 22.37], [-9.58, 2.01, 22.38], [-6.68, -1.39, 21.81], [-6.12, 5.45, 21.62], [-8.79, 4.48, 21.03], [-7.61, 1.81, 20.41], [-9.59, 2.76, 20.47], [-6.34, -0.76, 19.77], [-5.86, 5.97, 19.62], [-8.54, 5.08, 19.08], [-6.59, 4.21, 19.13], [-7.28, 2.44, 18.48], [-9.26, 3.24, 18.52], [-1.44, 4.79, 30.75], [-10.46, -0.39, 30.42], [-2.02, 3.12, 30.2], [-10.72, 4.76, 29.77], [-0.98, 0.59, 29.46], [-3.55, -0.37, 29.15], [-3.13, 6.34, 28.9], [-10.38, 0.28, 28.41], [-8.35, -0.43, 28.31], [-0.74, 1.07, 27.63], [-11.2, 3.49, 27.09], [-2.84, 6.92, 26.85], [-10.15, 0.93, 26.39], [-8.21, 0.14, 26.23], [-0.48, 1.61, 25.73], [-8.82, -1.74, 25.55], [-11.26, 4.11, 25.12], [-1.42, -0.06, 24.88], [-1.56, 4.88, 24.32], [-10.5, -0.33, 23.77], [-2.15, 3.11, 23.56], [-10.95, 4.73, 23.1], [-1.22, 0.52, 22.91], [-3.69, -0.49, 22.37], [-3.24, 6.25, 22.34], [-10.58, 0.31, 21.8], [-8.56, -0.49, 21.6], [-0.97, 1.12, 21.01], [-1.28, 6.07, 20.39], [-3.23, 7.03, 20.44], [-10.24, 0.92, 19.73], [-8.3, 0.02, 19.56], [-0.74, 1.7, 19.01], [-9.04, -1.74, 19.06], [-11.23, 4.1, 18.41], [-1.52, -0.11, 18.43], [-5.35, 6.48, 30.75], [-4.11, 3.83, 30.42], [-5.93, 4.81, 30.2], [-2.9, 1.38, 29.77], [-4.89, 2.29, 29.46], [-7.46, 1.32, 29.15], [-5.57, 0.42, 28.9], [-4.03, 4.51, 28.41], [-2.0, 3.8, 28.31], [-4.65, 2.76, 27.63], [-3.38, 0.11, 27.09], [-5.28, 0.99, 26.85], [-3.8, 5.16, 26.39], [-1.86, 4.37, 26.23], [-4.39, 3.3, 25.73], [-2.47, 2.48, 25.55], [-3.45, 0.73, 25.12], [-5.32, 1.63, 24.88], [-5.47, 6.57, 24.32], [-4.15, 3.9, 23.77], [-6.05, 4.8, 23.57], [-3.14, 1.36, 23.09], [-5.12, 2.23, 22.92], [-7.61, 1.17, 22.39], [-5.69, 0.35, 22.32], [-4.23, 4.54, 21.8], [-2.22, 3.74, 21.6], [-4.88, 2.8, 21.02], [-3.7, 0.17, 20.34], [-5.64, 1.1, 20.4], [-3.9, 5.18, 19.76], [-1.97, 4.28, 19.57], [-4.62, 3.41, 19.06], [-2.71, 2.5, 19.02], [-3.43, 0.73, 18.25], [-5.32, 1.57, 18.44]], "relaxed_positions_A": [[-7.33, 0.85, 7.65], [-8.79, 1.69, 9.82], [-7.32, 0.85, 12.18], [-9.05, 1.82, 14.34], [-7.69, 1.16, 16.22], [-8.8, 3.38, 7.65], [-10.26, 4.23, 9.82], [-8.79, 3.38, 12.18], [-10.28, 4.42, 14.32], [-8.97, 3.69, 16.61], [-4.4, 0.85, 7.65], [-5.86, 1.69, 9.82], [-4.39, 0.85, 12.18], [-5.8, 1.64, 14.26], [-4.98, 2.34, 16.57], [-5.87, 3.38, 7.65], [-7.32, 4.23, 9.82], [-5.86, 3.38, 12.18], [-7.19, 4.08, 14.46], [-6.37, 4.79, 17.1], [-7.33, 5.92, 7.65], [-7.32, -0.85, 9.82], [-7.32, 5.92, 12.18], [-7.14, -1.01, 14.6], [-6.08, -0.29, 17.67], [-1.47, 0.85, 7.65], [-2.93, 1.69, 9.82], [-1.46, 0.85, 12.18], [-3.04, 1.7, 14.5], [-1.33, 0.54, 16.53], [-2.94, 3.38, 7.65], [-4.39, 4.23, 9.82], [-2.93, 3.38, 12.18], [-4.39, 4.41, 14.77], [-2.38, 3.08, 17.16], [-4.4, 5.92, 7.65], [-4.39, -0.85, 9.82], [-4.39, 5.92, 12.18], [-4.27, -0.63, 15.25], [-3.79, 5.62, 17.6], [-8.8, -1.69, 7.65], [-10.26, -0.85, 9.82], [-8.79, -1.69, 12.18], [-10.1, -0.74, 14.53], [-8.73, -1.42, 16.99], [-10.26, 0.85, 7.65], [-1.46, 4.23, 9.82], [-10.26, 0.85, 12.18], [-1.58, 3.99, 14.43], [-10.0, 1.34, 17.68], [-1.47, 5.92, 7.65], [-2.93, 6.77, 9.82], [-1.46, 5.92, 12.18], [-3.02, 6.8, 14.28], [-1.44, 5.7, 16.15], [-7.87, 0.46, 30.83], [-8.1, 5.43, 30.5], [-8.45, -1.21, 30.28], [-6.89, 2.97, 29.85], [-8.88, 3.88, 29.54], [-1.19, 5.45, 29.23], [-9.56, 2.01, 28.98], [-6.56, -1.51, 28.49], [-5.99, 5.39, 28.39], [-8.63, 4.36, 27.71], [-7.37, 1.7, 27.17], [-9.26, 2.59, 26.93], [-6.32, -0.86, 26.47], [-5.84, 5.96, 26.31], [-8.38, 4.89, 25.81], [-6.45, 4.08, 25.63], [-7.43, 2.32, 25.2], [-9.31, 3.22, 24.96], [-7.99, 0.55, 24.4], [-8.14, 5.49, 23.85], [-8.56, -1.2, 23.68], [-7.09, 3.0, 23.18], [-9.1, 3.79, 22.99], [-1.3, 5.41, 22.49], [-9.71, 1.89, 22.45], [-6.7, -1.52, 21.9], [-6.08, 5.41, 21.71], [-8.77, 4.42, 21.09], [-7.57, 1.69, 20.49], [-9.47, 2.7, 20.59], [-6.35, -0.84, 19.87], [-5.88, 5.9, 19.62], [-8.54, 5.02, 19.06], [-6.61, 4.12, 19.19], [-7.3, 2.37, 18.53], [-9.28, 3.14, 18.61], [-1.52, 4.69, 30.83], [-10.54, -0.49, 30.5], [-2.1, 3.02, 30.28], [-10.79, 4.66, 29.85], [-1.06, 0.49, 29.54], [-3.63, -0.47, 29.23], [-3.21, 6.24, 28.98], [-10.46, 0.18, 28.49], [-8.43, -0.53, 28.39], [-0.82, 0.97, 27.71], [-11.27, 3.39, 27.17], [-2.91, 6.82, 26.93], [-10.23, 0.83, 26.47], [-8.28, 0.04, 26.31], [-0.56, 1.51, 25.81], [-8.9, -1.84, 25.63], [-11.34, 4.01, 25.2], [-1.49, -0.16, 24.96], [-1.64, 4.78, 24.4], [-10.58, -0.43, 23.85], [-2.21, 3.03, 23.69], [-11.0, 4.69, 23.18], [-1.29, 0.41, 23.0], [-3.73, -0.51, 22.51], [-3.33, 6.15, 22.37], [-10.58, 0.13, 21.87], [-8.53, -0.54, 21.69], [-0.96, 1.01, 21.08], [-1.24, 5.92, 20.45], [-3.2, 6.95, 20.49], [-10.22, 0.85, 19.85], [-8.29, -0.05, 19.51], [-0.69, 1.6, 19.05], [-9.05, -1.85, 19.13], [-11.22, 4.02, 18.45], [-1.52, -0.23, 18.48], [-5.43, 6.38, 30.83], [-4.19, 3.73, 30.5], [-6.01, 4.71, 30.28], [-2.98, 1.28, 29.85], [-4.97, 2.19, 29.54], [-7.54, 1.22, 29.23], [-5.65, 0.32, 28.98], [-4.11, 4.41, 28.49], [-2.08, 3.7, 28.39], [-4.73, 2.66, 27.71], [-3.46, 0.01, 27.17], [-5.36, 0.9, 26.93], [-3.88, 5.06, 26.47], [-1.94, 4.27, 26.31], [-4.47, 3.2, 25.81], [-2.55, 2.38, 25.63], [-3.52, 0.63, 25.2], [-5.4, 1.53, 24.96], [-5.55, 6.47, 24.4], [-4.23, 3.8, 23.85], [-6.11, 4.71, 23.68], [-3.18, 1.32, 23.18], [-5.2, 2.13, 23.0], [-7.7, 1.17, 22.52], [-5.8, 0.27, 22.34], [-4.26, 4.38, 21.89], [-2.16, 3.68, 21.72], [-4.87, 2.7, 21.08], [-3.67, 0.08, 20.49], [-5.53, 0.99, 20.42], [-3.89, 5.09, 19.85], [-1.97, 4.18, 19.61], [-4.62, 3.34, 19.07], [-2.69, 2.4, 19.18], [-3.42, 0.64, 18.44], [-5.32, 1.49, 18.45]], "largest_force_eV_per_A": 0.073}, "notes_on_the_results": {"warnings": ["The joined cell has rearranged, moving an atom of Ti in Ti by 1.7 Å, and another search could end elsewhere.", "In the joined cell, through much of the slab of Ti, some distances between neighbours have changed by about 0.4 Å beyond any strain, so it may no longer have the structure that is named."]}, "run_times": ["structure search with the learned potential PET-MAD and D3 (163 atoms): 444 s on 16 vCPUs (AMD EPYC).", "r²SCAN+rVV10 relaxation of a slab in our DFT code, 7 runs (55 to 163 atoms): 54 to 1,864 s each on 16 vCPUs (AMD EPYC, Intel Xeon).", "r²SCAN+rVV10 single point of a slab in our DFT code, 7 runs (55 to 163 atoms): 67 to 984 s each on 16 vCPUs (AMD EPYC, Intel Xeon)."]}